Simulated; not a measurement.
{"formula": "SrSe2", "space_group": "Pnma", "property": "Bader charges", "method": {"name": "r²SCAN+rVV10, with Bader's analysis of the density", "program": "our DFT code", "known_error": "In our tests on over 100 crystals, our DFT code's and VASP's mean charges of an element differed by 0.01 e in the median, and by about 0.3 e at most, in perchlorates, where our DFT code's match a calculation with all the electrons."}, "notes": ["Sites are numbered by element in the order of the structure's list, and are given only where an element's atoms differ by 0.05 e or more.", "A Bader charge is not an oxidation state: in a salt it's usually smaller, and in an alloy it also counts how the atoms share the space.", "Our own script averages the atoms' charges, and gives any maximum of the density on a bond between two like atoms of a non-metal or metalloid to those atoms."], "caution": "The crystal's structure or ground state is in some doubt; see the notes after the results.", "structure": {"cell": {"a": 7.413, "b": 4.055, "c": 10.375}, "sites": [["Sr", "4c", 0.1822, 0.25, 0.1502], ["Se", "4c", 0.0976, 0.25, 0.4577], ["Se", "4c", 0.1364, 0.25, 0.8432]], "relaxed_in": "r²SCAN+rVV10", "starting_structure": "a calculated one from the Alexandria database"}, "values": {"mean_charges_e": {"Sr": 1.48, "Se": -0.74}, "charges_of_unlike_sites_e": {"Se1": -0.34, "Se2": -1.15}, "mean_basin_volumes_Å3": {"Sr": 18.4, "Se": 29.8}}, "ground_state": {"method": "r²SCAN+rVV10", "program": "our DFT code", "energy_above_hull_meV_per_atom": 73, "magnetic_order": "none"}, "notes_on_the_results": {"notes": ["The remaining notes are on the crystal's structure and ground state.", "Another structure of this formula, one built by analogy in space group I4/mcm, lies 67 meV per atom below the crystal.", "At its size, the gap in r²SCAN+rVV10 is typically 20 to 40% too narrow, by our tests, and can be under half the real one."]}, "run_times": {"this_property": ["Our DFT code, r²SCAN+rVV10 single point with Bader charges (12 atoms, 126 k-points): 38 s on 4 vCPUs (Intel Xeon)."]}}